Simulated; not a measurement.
{"material": "Hf0.5Zr0.5O2 with Ga on 6.25% of the cation sites and compensating vacancies on 1.56% of the O sites, as a (001) film at -1% biaxial strain", "series": ["Hf0.5Zr0.5O2 with 2 X on cation sites and 1 anion vacancy, in a cell of 32 formula units, as a (001) film at -1% strain: the element X changes", "Hf0.5Zr0.5O2 with 2 Ga on cation sites and 1 anion vacancy, in a cell of 32 formula units, as a (001) film: the strain changes", "Fluorite oxides with 2 Ga on cation sites and 1 anion vacancy, in a cell of 32 formula units, as a (001) film at -1% strain: the host changes"], "method": "Plane-wave PAW DFT in our DFT code, with static nuclei, in a neutral periodic cell of 32 formula units, Hf15Zr15Ga2O63. Structures were searched with the learned potential PET-MAD, which also proposed the steps, and relaxed on r²SCAN+rVV10's forces at the k-point (¼, ¼, ¼). Values in r²SCAN, PBEsol and LDA are each relaxed again in that functional, on its own lattice, and HSE06's are single points on the r²SCAN+rVV10 structures. Energies, gaps and charges are taken on four k-points that include Γ, after a search for lower electronic states, which also tries spin in the main method, and in the others if the gap is narrow. A gap is between the last filled and the first empty level there, a defect's included. The smooth cutoff is centred at 570 eV, or 510 eV in HSE06. The film is a bulk cell with no surfaces, whose plane is held at this strain from the same composition's stress-free polar phase (positive is tensile). It can stretch and shear out of that plane. The polar phase's long axis is a, its polar and spacer layers alternate along b, and its polar axis is c. Space groups are those of the pure oxides. Each phase was tested for a plateau by relaxing its atoms further, towards 0.001 eV/Å, and then its cell if they moved, and any fall of over 0.5 meV per formula unit was kept. The cations are in one fixed quasi-random arrangement. Coordinations are Hoppe's effective ones, with their weighted bond lengths. PET-MAD tried each compensating vacancy or guest anion on each site in turn, separately in each stress-free phase. The search for the tetragonal phase leans against forms in which Hf and Zr lose their eighth bond, and of two searches for a sevenfold phase, one that keeps it whole is preferred to one that half collapses. Each rival phase is clamped to the same plane, in the lowest of the orientations that fit it best. The polar phase has the film's named orientation, and is listed again in its own lowest one, which is the fair match for its rivals. Lattices are in the first one's axes. The orientations that are tried follow the pure phase's shape and symmetry, so with dopants or vacancies an untried one can lie lower. The other methods keep the main one's orientations, which needn't be their lowest, as the functionals differ in how far they favour a denser one. A phase that wasn't found may last in an orientation that fits less well. Two cells' levels are lined up by the mean electrostatic potential at their O atoms. There is no vibrational, surface or interface energy.", "known_errors": ["The checks against measurements give mean differences, for r²SCAN+rVV10 unless another method is named. Our marks were set beforehand. A value's is in brackets, and changes between compositions or stresses have to be within 50% of their size, with 80% going the right way.", "The polar phase's lattice constants, against measured ones of HfO2 with Ce, Y or Zr and of ZrO2: 0.6% off on 16 values (mark 1%). This met our marks.", "The HSE06 gap, against a film of Hf0.5Zr0.5O2: 6% too high on 1 value (mark 10%). This met our marks.", "The tetragonal phase's energy over the monoclinic's at 0 K, against the heats of that change in hot HfO2 and ZrO2: 28% too high on 2 values (mark 30%); the change is 98% off. This missed our marks.", "Whether the dopants with which one lab found a high remanent polarisation (Y, La, Sr, Ba, Nd, Sm and Er) favour polar over monoclinic HfO2, at 6.25%, more than those with a low one (Al, Ga, In, Mg, Co and Ni): 42 of 42 pairs go the right way. This met our marks. The order within either group wasn't tested.", "Which way HfO2's phases move with more Y, Sr, Ba, Mg or Ce, against experiment: 5 of 6 go the right way. This met our marks. The wrong one is Mg's.", "Other dopants weren't checked, nor the effects of vacancies or strain.", "VASP's r²SCAN+rVV10 differs by 6% on 23 energies (of 36 meV per formula unit on average).", "In undoped crystals, on 33 energies (of 47 meV per formula unit on average), the differences from the RPA are 6% for r²SCAN+rVV10, 33% for r²SCAN, 13% for PBEsol, 35% for LDA and 50% for HSE06.", "A doped cell's stress-free phases are searched twice, the second time harder. So a lower form may remain.", "Another quasi-random arrangement of the dopants changed 84 energies between phases by 24% on average, and 28 meV per formula unit at most."], "energy_over_the_polar_phase_meV_per_formula_unit": {"monoclinic (P2₁/c)": {"r²SCAN+rVV10": -25.1, "r²SCAN": -38.8, "PBEsol": -40.8, "LDA": -28.6, "HSE06": -47.3, "methods_agree_on_the_sign": "yes"}, "antipolar orthorhombic (Pbca)": {"r²SCAN+rVV10": -9.7, "r²SCAN": -5.6, "PBEsol": -7.7, "LDA": -9.0, "HSE06": -3.4, "methods_agree_on_the_sign": "yes"}, "tetragonal (P4₂/nmc)": {"r²SCAN+rVV10": 13.2, "r²SCAN": 14.9, "PBEsol": 12.6, "LDA": 0.5, "HSE06": 14.4, "methods_agree_on_the_sign": "too close to tell"}, "best-oriented polar": {"r²SCAN+rVV10": 0.0, "r²SCAN": 0.0, "PBEsol": 0.0, "LDA": 0.0, "HSE06": 0.0, "methods_agree_on_the_sign": "too close to tell"}}, "lowest_of_these": {"r²SCAN+rVV10": "monoclinic", "r²SCAN": "monoclinic", "PBEsol": "monoclinic", "LDA": "monoclinic", "HSE06": "monoclinic"}, "changes": {"from": "Hf0.5Zr0.5O2 with Ga on 6.25% of the cation sites and compensating vacancies on 1.56% of the O sites, as a (001) film at 0% biaxial strain", "the monoclinic (P2₁/c) phase's energy over that of the polar phase in the film's named orientation, in meV per formula unit": {"r²SCAN+rVV10": 0.1, "r²SCAN": -0.7, "PBEsol": 1.0, "LDA": 2.1, "HSE06": 0.0, "methods_agree_on_the_sign": "too close to tell"}, "the antipolar orthorhombic (Pbca) phase's energy over that of the polar phase in the film's named orientation, in meV per formula unit": {"r²SCAN+rVV10": -7.6, "r²SCAN": -9.0, "PBEsol": -6.7, "LDA": -5.4, "HSE06": -10.6, "methods_agree_on_the_sign": "yes"}, "the tetragonal (P4₂/nmc) phase's energy over that of the polar phase in the film's named orientation, in meV per formula unit": {"r²SCAN+rVV10": -3.1, "r²SCAN": -2.2, "PBEsol": -3.6, "LDA": -9.4, "HSE06": -3.0, "methods_agree_on_the_sign": "yes", "note": "In the other case the tetragonal cell has lost many of its eighth bonds."}, "the best-oriented polar phase's energy over that of the polar phase in the film's named orientation, in meV per formula unit": {"r²SCAN+rVV10": 0.0, "r²SCAN": 0.0, "PBEsol": 0.0, "LDA": 0.0, "HSE06": 0.0, "methods_agree_on_the_sign": "too close to tell"}, "the polar phase's gap, in eV": {"r²SCAN+rVV10": 0.06, "r²SCAN": 0.05, "PBEsol": 0.05, "LDA": 0.06, "HSE06": 0.07, "methods_agree_on_the_sign": "yes"}, "the polar phase's last filled and first empty levels, in eV": {"HSE06": [0.03, 0.1]}}, "phases": {"polar orthorhombic (Pca2₁)": {"search": "PET-MAD relaxed 17 starts, of which 17 kept this phase, and r²SCAN+rVV10 refined 1.", "r²SCAN+rVV10": {"a_b_c_A": [5.191, 4.977, 5.091], "angles_deg": [90.2, 90.3, 90.0], "volume_per_cation_site_A3": 32.88, "by_element": {"Ga": {"coordination": 5.1, "bond_A": 1.968, "bader_charge_e": 2.01}, "Hf": {"coordination": 6.7, "bond_A": 2.122, "bader_charge_e": 2.73}, "Zr": {"coordination": 6.6, "bond_A": 2.13, "bader_charge_e": 2.68}, "O": {"coordination": 3.4, "bond_A": 2.116, "bader_charge_e": -1.35}}, "mean_anion_shifts_from_fluorite_A": {"tetragonal_along_a": 0.339, "polar_along_c": 0.255, "antipolar_along_c": 0.256}, "mean_stress_in_the_plane_GPa": -4.5, "rms_shift_from_the_pure_phase_A": 0.13}, "r²SCAN": {"a_b_c_A": [5.211, 4.988, 5.104], "angles_deg": [90.2, 90.2, 90.0]}, "PBEsol": {"a_b_c_A": [5.183, 4.973, 5.086], "angles_deg": [90.3, 90.3, 90.0]}, "LDA": {"a_b_c_A": [5.133, 4.936, 5.046], "angles_deg": [90.2, 90.3, 90.0]}, "gap_eV": {"r²SCAN+rVV10": 4.08, "r²SCAN": 4.09, "PBEsol": 3.62, "LDA": 3.65, "HSE06": 5.21}, "lowest_sites_found": [{"what": "anion vacancy", "bonded_sites": ["Ga", "Zr", "Zr"], "nearest_dopant_A": 2.1}]}, "monoclinic (P2₁/c)": {"search": "PET-MAD relaxed 20 starts, of which 20 kept this phase, and r²SCAN+rVV10 refined 4.", "r²SCAN+rVV10": {"a_b_c_A": [5.191, 4.977, 5.301], "angles_deg": [98.1, 90.2, 90.0], "volume_per_cation_site_A3": 33.89, "by_element": {"Ga": {"coordination": 5.3, "bond_A": 1.992, "bader_charge_e": 2.0}, "Hf": {"coordination": 6.6, "bond_A": 2.116, "bader_charge_e": 2.71}, "Zr": {"coordination": 6.5, "bond_A": 2.123, "bader_charge_e": 2.68}, "O": {"coordination": 3.4, "bond_A": 2.113, "bader_charge_e": -1.35}}, "mean_stress_in_the_plane_GPa": -4.2}, "r²SCAN": {"a_b_c_A": [5.211, 4.988, 5.329], "angles_deg": [98.3, 90.3, 90.0]}, "PBEsol": {"a_b_c_A": [5.183, 4.973, 5.309], "angles_deg": [98.4, 90.2, 90.0]}, "LDA": {"a_b_c_A": [5.133, 4.936, 5.259], "angles_deg": [98.4, 90.2, 90.0]}, "gap_eV": {"r²SCAN+rVV10": 4.26, "r²SCAN": 4.33, "PBEsol": 3.72, "LDA": 3.71, "HSE06": 5.41}, "last_filled_and_first_empty_levels'_shifts_from_the_polar_phase_eV": {"HSE06": [-0.09, 0.11]}, "lowest_sites_found": [{"what": "anion vacancy", "bonded_sites": ["Ga", "Hf", "Zr"], "nearest_dopant_A": 2.0}]}, "antipolar orthorhombic (Pbca)": {"search": "PET-MAD relaxed 19 starts, of which 19 kept this phase, and r²SCAN+rVV10 refined 3.", "r²SCAN+rVV10": {"a_b_c_A": [5.191, 4.977, 5.085], "angles_deg": [90.4, 89.9, 90.0], "volume_per_cation_site_A3": 32.84, "by_element": {"Ga": {"coordination": 5.0, "bond_A": 1.976, "bader_charge_e": 2.01}, "Hf": {"coordination": 6.8, "bond_A": 2.127, "bader_charge_e": 2.73}, "Zr": {"coordination": 6.7, "bond_A": 2.137, "bader_charge_e": 2.68}, "O": {"coordination": 3.4, "bond_A": 2.121, "bader_charge_e": -1.35}}, "mean_stress_in_the_plane_GPa": -2.6}, "r²SCAN": {"a_b_c_A": [5.211, 4.988, 5.097], "angles_deg": [90.4, 90.0, 90.0]}, "PBEsol": {"a_b_c_A": [5.183, 4.973, 5.079], "angles_deg": [90.3, 89.9, 90.0]}, "LDA": {"a_b_c_A": [5.133, 4.936, 5.04], "angles_deg": [90.4, 89.9, 90.0]}, "gap_eV": {"r²SCAN+rVV10": 4.15, "r²SCAN": 4.2, "PBEsol": 3.64, "LDA": 3.66, "HSE06": 5.3}, "last_filled_and_first_empty_levels'_shifts_from_the_polar_phase_eV": {"HSE06": [-0.03, 0.05]}, "lowest_sites_found": [{"what": "anion vacancy", "bonded_sites": ["Ga", "Zr", "Zr"], "nearest_dopant_A": 2.1}]}, "tetragonal (P4₂/nmc)": {"search": "PET-MAD relaxed 18 starts, of which 18 kept this phase, and r²SCAN+rVV10 refined 1.", "r²SCAN+rVV10": {"a_b_c_A": [5.191, 4.977, 5.076], "angles_deg": [89.6, 89.4, 90.0], "volume_per_cation_site_A3": 32.78, "by_element": {"Ga": {"coordination": 4.0, "bond_A": 1.886, "bader_charge_e": 1.99}, "Hf": {"coordination": 6.4, "bond_A": 2.122, "bader_charge_e": 2.73}, "Zr": {"coordination": 6.6, "bond_A": 2.143, "bader_charge_e": 2.69}, "O": {"coordination": 3.2, "bond_A": 2.115, "bader_charge_e": -1.35}}, "mean_stress_in_the_plane_GPa": -3.4, "rms_shift_from_the_pure_phase_A": 0.15, "share_of_Hf_and_Zr_with_eight_bonds_of_those_that_vacancies_allow": 0.95}, "r²SCAN": {"a_b_c_A": [5.211, 4.988, 5.105], "angles_deg": [88.7, 89.2, 90.0]}, "PBEsol": {"a_b_c_A": [5.183, 4.973, 5.068], "angles_deg": [89.6, 89.4, 90.0]}, "LDA": {"a_b_c_A": [5.133, 4.936, 5.025], "angles_deg": [89.7, 89.5, 90.0]}, "gap_eV": {"r²SCAN+rVV10": 4.66, "r²SCAN": 4.65, "PBEsol": 4.14, "LDA": 4.13, "HSE06": 5.79}, "last_filled_and_first_empty_levels'_shifts_from_the_polar_phase_eV": {"HSE06": [-0.14, 0.44]}, "lowest_sites_found": [{"what": "anion vacancy", "bonded_sites": ["Ga", "Hf", "Hf", "Hf"], "nearest_dopant_A": 2.4}]}, "best-oriented polar": {"search": "PET-MAD relaxed 20 starts, of which 20 kept this phase, and r²SCAN+rVV10 refined 3.", "r²SCAN+rVV10": {"a_b_c_A": [5.191, 4.977, 5.091], "angles_deg": [90.2, 90.3, 90.0], "volume_per_cation_site_A3": 32.88, "by_element": {"Ga": {"coordination": 5.1, "bond_A": 1.968, "bader_charge_e": 2.01}, "Hf": {"coordination": 6.7, "bond_A": 2.122, "bader_charge_e": 2.73}, "Zr": {"coordination": 6.6, "bond_A": 2.13, "bader_charge_e": 2.68}, "O": {"coordination": 3.4, "bond_A": 2.116, "bader_charge_e": -1.35}}, "mean_stress_in_the_plane_GPa": -4.5}, "r²SCAN": {"a_b_c_A": [5.211, 4.988, 5.104], "angles_deg": [90.2, 90.2, 90.0]}, "PBEsol": {"a_b_c_A": [5.183, 4.973, 5.086], "angles_deg": [90.3, 90.3, 90.0]}, "LDA": {"a_b_c_A": [5.133, 4.936, 5.046], "angles_deg": [90.2, 90.3, 90.0]}, "gap_eV": {"r²SCAN+rVV10": 4.08, "r²SCAN": 4.09, "PBEsol": 3.62, "LDA": 3.65, "HSE06": 5.21}, "last_filled_and_first_empty_levels'_shifts_from_the_polar_phase_eV": {"HSE06": [0.0, 0.0]}}, "non-polar orthorhombic (Pbcn)": {"not_found": "It wasn't found without stress, so it wasn't tried as a film."}}, "r²SCAN+rVV10_structure_of_the_polar_phase": {"cell_A": [[10.382, 0.0, 0.0], [0.0, 9.953, 0.0], [-0.051, -0.039, 10.182]], "fractional_positions": {"Ga": "0.9993 0.0067 0.0077; 0.2234 0.4950 0.2672", "Hf": "0.0158 0.0085 0.5016; 0.9843 0.2350 0.7576; 0.0139 0.5075 0.5019; 0.9937 0.7434 0.2480; 0.2662 0.2421 0.4996; 0.2638 0.7346 0.4892; 0.4832 0.2485 0.2506; 0.4828 0.2470 0.7512; 0.5229 0.5103 0.9961; 0.5151 0.5094 0.4951; 0.4892 0.7403 0.2490; 0.7312 0.0105 0.7488; 0.7645 0.2413 0.9985; 0.7671 0.2408 0.5001; 0.7711 0.7465 0.9995", "Zr": "0.9861 0.2401 0.2490; 0.0201 0.5084 0.0038; 0.9834 0.7454 0.7496; 0.2338 0.0096 0.2472; 0.2432 0.0110 0.7435; 0.2617 0.2475 0.0099; 0.2326 0.5096 0.7461; 0.2711 0.7275 0.0147; 0.5104 0.0117 0.9971; 0.5152 0.0089 0.4959; 0.4792 0.7416 0.7436; 0.7345 0.0106 0.2455; 0.7395 0.5082 0.2494; 0.7353 0.5107 0.7467; 0.7663 0.7421 0.4963", "O": "0.1337 0.1475 0.1333; 0.1168 0.1429 0.3811; 0.1355 0.1485 0.6313; 0.1094 0.1009 0.8865; 0.0676 0.4075 0.1820; 0.1819 0.4093 0.4354; 0.0626 0.4093 0.6835; 0.1819 0.4071 0.9219; 0.1473 0.6293 0.1373; 0.1136 0.6412 0.3782; 0.1318 0.6460 0.6253; 0.1214 0.6579 0.8826; 0.0834 0.8948 0.1399; 0.1768 0.9029 0.4163; 0.0720 0.9099 0.6782; 0.3835 0.1112 0.1265; 0.3666 0.1049 0.3748; 0.3836 0.1070 0.6253; 0.3586 0.1185 0.8750; 0.3170 0.3521 0.1847; 0.4345 0.3372 0.4329; 0.3167 0.3420 0.6775; 0.4349 0.3439 0.9313; 0.4024 0.6191 0.1124; 0.3625 0.5983 0.3609; 0.3808 0.6051 0.6169; 0.3701 0.6052 0.8712; 0.3252 0.8447 0.1778; 0.4322 0.8357 0.4266; 0.3141 0.8413 0.6643; 0.3890 0.8651 0.9104; 0.6315 0.1479 0.1229; 0.6175 0.1478 0.3733; 0.6327 0.1471 0.6247; 0.6103 0.1455 0.8746; 0.5690 0.4130 0.1784; 0.6838 0.4110 0.4320; 0.5650 0.4141 0.6793; 0.6886 0.4122 0.9271; 0.6452 0.6457 0.1244; 0.6174 0.6437 0.3734; 0.6302 0.6477 0.6218; 0.6167 0.6517 0.8741; 0.5689 0.9082 0.1715; 0.6807 0.9098 0.4248; 0.5633 0.9121 0.6785; 0.6736 0.9078 0.9262; 0.8851 0.1013 0.1187; 0.8671 0.1037 0.3749; 0.8845 0.1041 0.6248; 0.8546 0.1130 0.8700; 0.8173 0.3375 0.1776; 0.9314 0.3401 0.4298; 0.8186 0.3381 0.6818; 0.9395 0.3357 0.9347; 0.8926 0.6107 0.1256; 0.8697 0.6066 0.3744; 0.8813 0.6060 0.6244; 0.8693 0.6090 0.8764; 0.8244 0.8430 0.1783; 0.9340 0.8433 0.4239; 0.8166 0.8434 0.6753; 0.9334 0.8535 0.9236"}}, "notes_on_the_results": {"doubts": ["Of the Hf and Zr that could have eight bonds in the tetragonal cell, fewer keep them in r²SCAN (57%) than in r²SCAN+rVV10 (95%). So that cell has distorted there, and part of the difference between the functionals is one of structure."]}, "run_times": ["one phase's search with PET-MAD, and its r²SCAN+rVV10 relaxations in our DFT code, 5 runs (95 atoms): 739 to 1,706 s each on 4 vCPUs (AMD EPYC).", "one phase's search with PET-MAD, and its r²SCAN+rVV10 relaxations in our DFT code, 5 runs (95 atoms): 730 to 2,903 s each on 8 vCPUs (AMD EPYC).", "tighter r²SCAN+rVV10 relaxations of the phases in our DFT code, 6 runs (95 atoms): 60 to 167 s each on 8 vCPUs (AMD EPYC, Intel Xeon).", "one phase's r²SCAN+rVV10 relaxations in our DFT code as a clamped film, with starts and steps from PET-MAD, 5 runs (95 atoms): 219 to 737 s each on 8 vCPUs (AMD EPYC, Intel Xeon).", "r²SCAN+rVV10 single points in our DFT code, with a search for lower electronic states and Bader charges (95 atoms): 4,406 s on 8 vCPUs (Intel Xeon).", "the phases, bands and saddle relaxed again in r²SCAN, in our DFT code, with steps from PET-MAD (95 atoms): 5,326 s on 8 vCPUs (Intel Xeon).", "tighter r²SCAN relaxations of the phases in our DFT code (95 atoms): 352 s on 8 vCPUs (AMD EPYC).", "r²SCAN single points in our DFT code, with a search for lower electronic states (95 atoms): 827 s on 8 vCPUs (AMD EPYC).", "the phases, bands and saddle relaxed again in PBEsol, in our DFT code, with steps from PET-MAD (95 atoms): 1,570 s on 8 vCPUs (AMD EPYC).", "tighter PBEsol relaxations of the phases in our DFT code (95 atoms): 602 s on 8 vCPUs (Intel Xeon).", "PBEsol single points in our DFT code, with a search for lower electronic states (95 atoms): 466 s on 8 vCPUs (Intel Xeon).", "the phases, bands and saddle relaxed again in LDA, in our DFT code, with steps from PET-MAD (95 atoms): 3,263 s on 8 vCPUs (Intel Xeon).", "tighter LDA relaxations of the phases in our DFT code (95 atoms): 600 s on 8 vCPUs (Intel Xeon).", "LDA single points in our DFT code, with a search for lower electronic states (95 atoms): 135 s on 8 vCPUs (AMD EPYC).", "HSE06 single points in our DFT code, with a search for lower electronic states (95 atoms): 2,892 s on 16 vCPUs (AMD EPYC)."]}